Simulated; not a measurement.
{"formula": "MoTe2", "space_group": "P-6m2", "property": "point defect", "of": {"defect": "Ta on Mo's site", "site": ["Mo", "2h", "1/3", "2/3", 0.3222]}, "method": {"name": "r²SCAN+rVV10 supercell at one k-point, searched from several starting structures in PBEsol, corrected for its size, and set against HSE06's band edges", "program": "VASP 6.6.1, with our DFT code for the band edges and the permittivity, and pydefect 0.10.1 for the correction", "known_error": "Twenty-four acceptors' levels were 0.26 eV from measured ones on average, and mostly too deep; formation energies were 0.5 eV off for Schottky and Frenkel pairs, nearly all in halides, and a like calculation of neutral oxygen vacancies was 0.8 eV off."}, "notes": ["Where Ta has a partly filled d or f shell, its levels are less sure, since r²SCAN misplaces such a shell.", "The remaining notes are on the crystal's structure and ground state.", "Without spin–orbit coupling, a narrow gap in r²SCAN+rVV10 of a compound of Sb, Te, Hg or Tl can be too wide as well as too narrow."], "caution": "Some of these results are doubtful; see the notes after them.", "structure": {"cell": {"a": 3.54, "c": 22.015}, "sites": [["Mo", "1a", 0, 0, 0], ["Mo", "2h", "1/3", "2/3", 0.3222], ["Te", "2g", 0, 0, 0.2406], ["Te", "2g", 0, 0, 0.4037], ["Te", "2h", "1/3", "2/3", 0.0815]], "relaxed_in": "r²SCAN+rVV10", "starting_structure": "a calculated one from the Alexandria database"}, "values": {"host_band_gap_eV": 1.28, "stable_charges": [0, -1], "transition_levels": [{"charges": "0/-1", "above_valence_band_eV": 0.33, "below_conduction_band_eV": 0.94}], "formation_energy_with_fermi_level_at_valence_band_top_eV": {"+1": 0.53, "0": 0.32, "-1": 0.65}, "formation_energy_with_fermi_level_in_mid_gap_eV": 0.01, "growth_for_these_energies": {"favours_the_defect": "most", "chemical_potentials_from_elements_at_0_K_eV": {"Ta": -0.67, "Mo": -0.27}, "in_equilibrium_with": ["solid TaTe₂ from the Materials Project"]}, "unpaired_electrons": {"0": 1, "-1": 0}, "capture_of_a_carrier": {"charge_before": 0, "captures": "electron", "zero_phonon_line_eV": 0.94, "relaxation_energy_eV": 0.03, "mean_phonon_energy_meV": null, "huang_rhys_factor": null, "classical_barrier_to_nonradiative_capture_eV": null, "emission_peak_if_radiative_eV": 0.92, "emission_width_at_300_K_eV": 0.09}}, "ground_state": {"method": "r²SCAN+rVV10", "program": "our DFT code", "energy_above_hull_meV_per_atom": 11, "magnetic_order": "none"}, "notes_on_the_results": {"notes": ["Charges from +1 to −1 were calculated, in a supercell of 81 atoms whose images lie 10.6 Å apart. There, at one mean-value k-point, away from Γ, VASP relaxed nine defect structures with PBEsol, and then, with r²SCAN+rVV10, the best at each charge that the defect held. A relaxation stops, often at its first step in the second functional, once it is predicted to gain under 4 meV more in the first or 8 meV in the second, and that gain is counted. One that runs out of steps may have up to 50 meV left. The size correction (after Kumagai and Oba) uses a static permittivity of 7.2 to 19.6 by axis. Of two sites it is on the one that is lowest at a charge of +1, by 0.07 eV in PBEsol. Its other charges were started only there, and on another site its levels may differ.", "Aligned by the mean electrostatic potential, HSE06's valence-band top lies 0.21 eV below r²SCAN+rVV10's, and its conduction-band bottom 0.13 eV above r²SCAN+rVV10's, whose gap is 0.94 eV with the supercell's settings. These values leave out spin–orbit coupling, which narrows the ground state's gap by 0.02 eV. Unless it is said below, a deep level stays put while those edges move, so its depth changes by that edge's shift.", "No positive state was found to be stable in the gap (though the crossing (+1/0) lies only 0.21 eV inside the valence band).", "At a charge of 0, with one unpaired electron and 59% of the atoms' spin on three Mo and one Ta, it has 6 Te at 2.74 to 2.77 Å, where Mo had 6 Te at 2.72 Å. At a charge of −1, it has 6 Te at 2.76 Å, where Mo had 6 Te at 2.72 Å.", "At a charge of 0 the defect can capture an electron from the conduction-band bottom, which frees 0.94 eV. The atoms then move, by 1.1 amu^½ Å in mass-weighted distance, and give 0.03 eV to phonons, so the emission peaks at 0.92 eV. They relax too little within the cell for the phonons' energy to be told from noise, but by a classical estimate the band is 0.09 eV wide at half its height at 300 K. As it came, that energy is 26 meV, for a Huang–Rhys factor of 1.0, which is only for information. The two states' parabolas cross 8.3 eV up, which is the classical barrier to capture without light. Any error in HSE06's gap passes into these energies. With so little relaxation the barrier can't be told from noise either. In our tests in GaN, this method's emission peaks were 0.15 to 0.9 eV too low.", "These further numbers aren't settled. At a charge of 0 the search for a trapped hole found one that is bound by 0.27 eV, but only 19% of it lies on its leading atom. The distortion that traps the hole costs 0.09 eV, so that its light would peak at 0.92 eV.", "With the Fermi level less than 0.62 eV below the conduction-band bottom its energy is below zero, so it would form until it had pushed the Fermi level back.", "At a charge of +1, where it isn't stable, the last carriers may be the band's own, which only so small a cell holds near the defect. Only the nearest neighbours are listed, so longer bonds may be left out.", "The remaining notes are on the crystal's structure and ground state.", "The crystal lies 11 meV per atom above another structure of this formula, a measured one (COD 9009147) in space group P6_3/mmc."]}, "run_times": {"this_property": ["Our DFT code, r²SCAN single point, 2 runs (9 atoms): 6 s (49 k-points) and 12 s (242 k-points) on 4 vCPUs (AMD EPYC).", "Our DFT code, r²SCAN single point with band energies, 3 runs (9 atoms): from 11 s (128 k-points, bands at 4 k-points) to 22 s (162 k-points, bands at 75 k-points) on 4 vCPUs (AMD EPYC), summing to 47 s.", "Our DFT code, HSE06 single point with band energies (9 atoms, 128 k-points, bands at 3 k-points): 1.9 min on 16 vCPUs (AMD EPYC).", "Our DFT code, HSE06 single point (9 atoms, 128 k-points): 57 s on 16 vCPUs (AMD EPYC).", "Our DFT code, r²SCAN DFPT Γ-point phonons, permittivity and Born charges with their ground state (9 atoms, 162 k-points, further k-points of its own for the field's response): 67 s on 16 vCPUs (AMD EPYC).", "pydefect, finite-size charge corrections, 14 runs: 2 to 6 s each on 4 vCPUs, summing to 50 s.", "Its runs, timed or not, include those on the perfect crystal, and any on an element, but not those behind its hull of competing phases."]}}